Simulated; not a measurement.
{"formula": "CsGdMgTe3", "space_group": "Cmcm", "property": "electric field gradients and quadrupole couplings", "method": {"name": "r²SCAN+rVV10", "program": "dft", "known_error": "In our tests on 74 crystals, none a known magnet or with a U, 83 quadrupole couplings lay typically 10% from the measured ones, but small ones can be far off, and in four salts with nearly degenerate d orbitals Fe's Mössbauer splittings were mostly 1.6 to 3 times too large."}, "notes": ["The gradients are for atoms at rest. Vzz is the tensor's principal value of largest size. A coupling is the size of eQVzz/h, for the isotope's tabulated quadrupole moment Q (Stone, IAEA, INDC(NDS)-0833, 2021). A site's number counts its element's sites in the structure's order.", "Spin–orbit coupling is left out, which can move the gradients at and beside Gd and Te. In our tests it moved some heavy elements' by next to nothing, and Bi's in Bi₂Se₃ by over half.", "The gradient at Gd is less sure than the known error says: in our tests on three metals, Gd's was 0.4 to 1.6 times the measured one.", "The gradients are those of the magnetic state, whose order, uneven filling of the orbitals or slight distortion can give a site a gradient or an asymmetry that the structure's symmetry forbids. Where it makes a site's atoms differ, the largest is given. An NQR line leaves out the hyperfine field of that order, which would split it.", "The remaining notes are on the crystal's structure and ground state.", "The gap in r²SCAN+rVV10 is typically 20 to 30% too narrow, by our tests.", "With spin–orbit coupling a gap in r²SCAN+rVV10 is usually too narrow, so it needn't be nearer the real one than the gap without.", "r²SCAN+rVV10 can choose the wrong magnetic order, or give one to a crystal that really has none."], "caution": "The crystal's structure or ground state is in some doubt; see the notes after the results.", "structure": {"cell": {"a": 4.534, "b": 16.693, "c": 11.898}, "sites": [["Cs", "4c", 0, 0.2558, 0.25], ["Gd", "4a", 0, 0, 0], ["Mg", "4c", 0, 0.5395, 0.25], ["Te", "4c", 0, 0.9397, 0.25], ["Te", "8f", 0, 0.3758, 0.5515]], "relaxed_in": "r²SCAN+rVV10", "starting_structure": "a calculated one, made by putting other elements into a structure from the Materials Project or the Crystallography Open Database and relaxing it with the learned potential PET-OMat"}, "values": {"sites": {"Cs": {"Vzz_1e21_V_per_m2": 2.88, "asymmetry": 0.08, "isotope": "133Cs", "quadrupole_coupling_size_MHz": 0.239, "highest_NQR_line_MHz": 0.051}, "Gd": {"Vzz_1e21_V_per_m2": 6.22, "asymmetry": 0.18, "isotope": "155Gd", "quadrupole_coupling_size_MHz": 191, "highest_NQR_line_MHz": 96.0}, "Mg": {"Vzz_1e21_V_per_m2": -0.91, "asymmetry": 0.1, "Vzz_axis": "along c", "isotope": "25Mg", "quadrupole_coupling_size_MHz": 4.37, "highest_NQR_line_MHz": 1.31}, "Te1": {"Vzz_1e21_V_per_m2": 5.22, "asymmetry": 0.1}, "Te2": {"Vzz_1e21_V_per_m2": 9.8, "asymmetry": 0.19}}}, "ground_state": {"method": "r²SCAN+rVV10", "program": "dft", "energy_above_hull_meV_per_atom": 0, "magnetic_order": "antiferromagnetic"}, "notes_on_the_results": {"notes": ["The remaining notes are on the crystal's structure and ground state.", "The ground state's band edges weren't searched for again with spin–orbit coupling, so its gap with that may be too wide."]}, "run_times": {"this_property": ["r²SCAN+rVV10 single point with electric field gradients (24 atoms, 48 k-points, spin-polarised): 5.8 min on 16 vCPUs (AMD EPYC)."]}}